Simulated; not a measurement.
{"formula": "Ga2SnBr6", "space_group": "R3", "property": "relaxed structure and formation energy", "method": {"name": "r²SCAN+rVV10", "program": "dft", "known_error": "On layered crystals in our tests, it missed measured formation enthalpies by 0.08 eV per atom and volumes by 1.9% on average. Its competing phases and elements may have used any of our builds. Put on one zero, their energies agreed within 0.13 meV per atom in nine of ten, but about one magnetic run in fifty ended in another state."}, "notes": ["The values with spin–orbit coupling rest on a further run, with no atom moved. All the others leave it out.", "The hull is built from a list of measured and predicted phases of these elements, in the same method. Most of those were relaxed by a learned potential and then loosely by DFT, which in a few left the potential's cell as it was.", "A label such as Ga1 counts that element's sites, in the structure's order.", "Our list of phases has no other structure of this formula, so none was compared.", "The gap of a halide in r²SCAN+rVV10 is typically 25 to 35% too narrow, by our tests."], "structure": {"cell": {"a": 6.791, "c": 21.894}, "sites": [["Ga", "3a", 0, 0, 0], ["Ga", "3a", 0, 0, 0.1084], ["Sn", "3a", 0, 0, 0.3872], ["Br", "9b", 0.006, 0.3321, 0.9609], ["Br", "9b", 0.0085, 0.6747, 0.1472]], "relaxed_in": "r²SCAN+rVV10", "before_relaxation": {"source": "a calculated one from the Alexandria database", "space_group": "R3", "cell": {"a": 7.197, "c": 24.14}, "sites": [["Ga", "3a", 0, 0, 0], ["Ga", "3a", 0, 0, 0.0996], ["Sn", "3a", 0, 0, 0.3831], ["Br", "9b", 0.0457, 0.3341, 0.9633], ["Br", "9b", 0.0475, 0.7126, 0.1364]]}}, "values": {"formation_energy_eV_per_atom": -0.832, "energy_above_hull_meV_per_atom": 4, "cohesive_energy_eV_per_atom": 2.88, "band_gap_eV": 2.68, "gap_is_direct": true, "least_direct_gap_eV": 2.68, "density_g_per_cm3": 4.2, "volume_Å3_per_atom": 32.38, "magnetic_order": "none", "formation_energy_with_spin_orbit_eV_per_atom": -0.826, "band_gap_with_spin_orbit_eV": 2.62, "least_direct_gap_with_spin_orbit_eV": 2.62, "dimensions_of_bonding": 2, "is_polar": true, "nearest_neighbours_Å": {"Ga–Ga": 2.37, "Ga–Br": 2.39, "Sn–Br": 3.03}, "neighbours": {"Ga1": "1 Ga at 2.37 Å and 3 Br at 2.39 Å [GaBr₃, with angles of 108°]", "Ga2": "1 Ga at 2.37 Å and 3 Br at 2.39 Å [GaBr₃, with angles of 108°]", "Sn": "6 Br at 3.03 Å [SnBr₆ octahedron, angles 79 to 101°]", "Br1": "1 Ga at 2.39 Å and 1 Sn at 3.03 Å (Ga–Br–Sn 97°)", "Br2": "1 Ga at 2.39 Å and 1 Sn at 3.03 Å (Ga–Br–Sn 98°)"}, "lowest_mixture_of_other_formulas": [{"formula": "GaBr2", "space_group": "C2/m", "share_of_atoms": 0.667, "formation_energy_eV_per_atom": -0.838, "structure_is_from": "Alexandria"}, {"formula": "SnBr2", "space_group": "Pnma", "share_of_atoms": 0.333, "formation_energy_eV_per_atom": -0.832, "structure_is_from": "the Materials Project"}], "energy_above_that_mixture_meV_per_atom": 4}, "notes_on_the_results": {"notes": ["DFT reaches this structure both by itself and after a learned potential has taken the relaxation's first steps. No distortion of lower symmetry was looked for, except any that an order of spins or orbitals brings, so the crystal may be unstable against one.", "Through its 3 Br, each Ga shares corners with 3 Sn. Through its 6 Br, Sn shares corners with 6 Ga.", "The strongest bonds, judged by their lengths, form layers, and the shortest contact between those is Br–Br at 3.92 Å.", "The formation energy is relative to α-Ga, grey Sn and solid Br₂.", "No moments survive from a start with parallel spins.", "The band gap is direct, at the zone-boundary point k = (0, 0, 1.5). Here k is in the reciprocal axes of the conventional cell."]}, "run_times": {"relaxation_and_ground_state": ["The learned potential PET-MAD, first guess at the structure, which DFT may not use (9 atoms): 12 s on 4 vCPUs (AMD EPYC).", "r²SCAN+rVV10 single point, 2 runs (9 atoms): 6 s (25 k-points) and 8 s (36 k-points, spin-polarised) on 4 vCPUs.", "r²SCAN+rVV10 single point (9 atoms, 25 k-points, spin-polarised): 5 s on 16 vCPUs (AMD EPYC).", "r²SCAN+rVV10 relaxation, 4 runs (9 atoms): from 6 s (25 k-points, 5 steps) to 25 s (196 k-points, 2 steps) on 4 vCPUs, summing to 64 s.", "r²SCAN+rVV10 single point with band energies, 2 runs (9 atoms, 50 k-points): 9 s (bands at 11 k-points) and 18 s (bands at 50 k-points) on 4 vCPUs (Intel Xeon).", "r²SCAN+rVV10+SOC single point with band energies (9 atoms, 25 k-points, bands at 9 k-points): 13 s on 4 vCPUs (Intel Xeon 6975P-C).", "Together these used 10 vCPU-minutes."]}}